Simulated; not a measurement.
{"formula": "Fr3InAs2", "space_group": "Ibam", "property": "relaxed structure and formation energy", "method": {"name": "r²SCAN+rVV10", "program": "dft", "known_error": "On compounds with a large volume per atom in our tests, it missed measured formation enthalpies by 0.06 eV per atom and volumes by 1.7% on average."}, "notes": ["The values with spin–orbit coupling rest on a further run, with no atom moved. All the others leave it out.", "The hull is built from a list of measured and predicted phases of these elements, in the same method. Most of those were relaxed by a learned potential and then loosely by DFT, which in a few left the potential's cell as it was.", "A label such as Fr1 counts that element's sites, in the structure's order.", "Our list of phases has no other structure of this formula, so none was compared.", "Nearly all the compounds of Fr from which the hull is built are copies of like elements' compounds, so a missing competing phase is likelier than usual.", "Francium has no stable isotope, so this crystal is radioactive."], "caution": "Some of these results are doubtful; see the notes after them.", "values": {"formation_energy_eV_per_atom": -0.556, "energy_above_hull_meV_per_atom": 4, "band_gap_eV": 0.35, "gap_is_direct": false, "least_direct_gap_eV": 0.37, "density_g_per_cm3": 6.21, "volume_Å3_per_atom": 41.59, "magnetic_order": "none", "formation_energy_with_spin_orbit_eV_per_atom": -0.564, "band_gap_with_spin_orbit_eV": 0.34, "least_direct_gap_with_spin_orbit_eV": 0.39, "dimensions_of_bonding": 3, "is_polar": false, "nearest_neighbours_Å": {"In–As": 2.75, "Fr–As": 3.61}, "neighbours": {"Fr1": "4 As at 3.65 Å and 2 Fr at 3.65 Å [FrAs₄, with angles of 79, 120 and 134°]", "Fr2": "4 As (1 at 3.61, 1 at 3.83 and 2 at 3.93 Å) and 2 In at 3.85 Å [FrAs₄, with angles of 77, 112, 127 and 137°; 1 more As at 4.29 Å]", "In": "4 As at 2.75 Å [InAs₄ tetrahedron, angles 97 to 117°]", "As": "2 In at 2.75 Å (83° apart) and 6 Fr at 3.61 to 3.93 Å"}, "shortest_distances_of_other_pairs_Å": {"In–In": 3.65}, "lowest_mixture_of_other_formulas": [{"formula": "Fr5In3As4", "space_group": "P2_1/c", "share_of_atoms": 0.518, "formation_energy_eV_per_atom": -0.583, "structure_is_by_analogy": true}, {"formula": "Fr6InAs3", "space_group": "P2_1/m", "share_of_atoms": 0.37, "formation_energy_eV_per_atom": -0.533, "structure_is_by_analogy": true}, {"formula": "Fr5As4", "space_group": "C2/m", "share_of_atoms": 0.111, "formation_energy_eV_per_atom": -0.545, "structure_is_by_analogy": true}], "energy_above_that_mixture_meV_per_atom": 4}, "structure": {"cell": {"a": 8.557, "b": 15.974, "c": 7.303}, "sites": [["Fr", "4a", 0, 0, 0.25], ["Fr", "8j", 0.2174, 0.3223, 0], ["In", "4b", 0.5, 0, 0.25], ["As", "8j", 0.1709, 0.59, 0]], "relaxed_in": "r²SCAN+rVV10", "before_relaxation": {"source": "a guess, made by putting other elements into another crystal's structure, with its cell estimated from like compounds, by learned potentials and a fit to DFT's volumes", "space_group": "Ibam", "cell": {"a": 8.641, "b": 16.067, "c": 7.395}, "sites": [["Fr", "4a", 0, 0, 0.25], ["Fr", "8j", 0.2188, 0.3246, 0], ["In", "4b", 0.5, 0, 0.25], ["As", "8j", 0.1749, 0.5895, 0]]}}, "notes_on_the_results": {"notes": ["DFT reaches this structure both by itself and after a learned potential has taken the relaxation's first steps. No distortion of lower symmetry was looked for, except any that an order of spins or orbitals brings, so the crystal may be unstable against one.", "With a gap as narrow as this crystal's, r²SCAN+rVV10 can put the wrong valley lowest, as it does in Ge.", "Through its 4 As, In shares edges with 2 In. That count leaves out Fr.", "The formation energy is relative to bcc Fr (a calculated form, as the solid has never been made), fcc In and grey As.", "The relaxed crystal is itself among the listed phases, one built by analogy with a form of Cs₃InAs₂.", "No moments survive from a start with parallel spins.", "The band gap is indirect, from a point near k = (0, 0.39, 0) to Γ. At their nearest, the two edges' k-points lie 0.15 Å⁻¹ apart. The least direct gap lies at Γ. Here k is in the reciprocal axes of the conventional cell.", "Spin–orbit coupling changes the gap by at most a third, and on average narrows the direct gaps by under a third of the least one, so the bands are taken not to be inverted by it.", "In r²SCAN+rVV10, a gap as narrow as this crystal's is often half the real one, or less."]}, "run_times": {"relaxation_and_ground_state": ["The learned potential PET-MAD, first guess at the structure, which DFT may not use (12 atoms): 15 s on 4 vCPUs (Intel Xeon).", "r²SCAN+rVV10 single point, 5 runs (12 atoms): from 44 s (32 k-points, light settings) to 2.7 min (3×3×3 k-mesh, spin-polarised) on 4 vCPUs (Intel Xeon), summing to 8.9 min.", "r²SCAN+rVV10 relaxation, 3 runs (12 atoms): from 43 s (75 k-points, 2 steps) to 3.1 min (75 k-points, 10 steps) on 16 vCPUs (Intel Xeon), summing to 4.7 min.", "r²SCAN+rVV10 single point with band energies (12 atoms, 48 k-points, bands at 63 k-points): 49 s on 16 vCPUs (Intel Xeon).", "r²SCAN+rVV10 single point with band energies (12 atoms, 48 k-points, bands at 11 k-points): 2.1 min on 4 vCPUs (Intel Xeon).", "r²SCAN+rVV10+SOC single point with band energies, 2 runs (12 atoms, 32 k-points): 3.7 min (bands at 12 k-points) and 21 min (with a search for the band edges over many further k-points) on 16 vCPUs (Intel Xeon).", "Together these used 8.7 vCPU-hours."]}}